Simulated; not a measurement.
{"formula": "Tl2Cu2SnS4", "space_group": "Ibam", "property": "relaxed structure and ground state", "method": {"name": "AM05", "program": "VASP 6.6.1", "in_general": "The crystal is relaxed with density functional theory in VASP, a plane-wave PAW code, using AM05, a GGA functional, with spin. DFT starts from a learned potential's guess (PET-MAD or PET-OMat) where that lies near the starting structure, and from the starting structure too where the guess goes far. A few collinear magnetic orders are tried wherever a moment survives, and the relaxation keeps the starting symmetry unless such an order lowers it. All this is at 0 K, for perfectly ordered crystals, without zero-point energy, spin–orbit coupling, a Hubbard U or long-range dispersion forces. VASP gives the energies, forces and stresses, and our own optimiser moves the atoms and the cell, with the stress corrected for the finite cutoff."}, "values": {"volume_Å3_per_atom": 22.42, "density_g_per_cm3": 6.44, "band_gap_eV": 0.0, "magnetic_order": "none"}, "structure": {"cell": {"a": 5.201, "b": 11.474, "c": 13.524}, "sites": [["Tl", "8j", 0.2429, 0.3785, 0], ["Cu", "8g", 0, 0.269, 0.25], ["Sn", "4a", 0, 0, 0.25], ["S", "16k", 0.2362, 0.1321, 0.1442]], "relaxed_in": "AM05", "starting_structure": "a measured one from the Crystallography Open Database", "before_relaxation": {"space_group": "Ibam", "cell": {"a": 5.379, "b": 11.268, "c": 13.413}, "sites": [["Tl", "8j", 0.2345, 0.3784, 0], ["Cu", "8g", 0, 0.2809, 0.25], ["Sn", "4a", 0, 0, 0.25], ["S", "16k", 0.2309, 0.1283, 0.1415]]}}, "measured": ["Measured at 175 K: a = 5.379 Å, b = 11.268 Å and c = 13.413 Å (McGuire et al., Chemistry of Materials, 2005; COD 4000522). The relaxed volume is 0.7% smaller. In the measured cell, the relaxed fractional coordinates put every atom within 0.14 Å of its measured place."], "notes_on_the_results": {"notes": ["Relaxed Tl₂Cu₂SnS₄: space group Ibam, 18 atoms in the primitive cell, 22.42 Å³ per atom, 6.44 g/cm³", "Neighbours: Tl has 8 S at 3.22 to 3.50 Å and 4 Tl (1 at 3.76, 1 at 3.86 and 2 at 3.93 Å) [TlS₈ cube]. Cu has 4 S (2 at 2.28 and 2 at 2.45 Å) and 2 Cu at 2.64 Å [CuS₄ tetrahedron, angles 100 to 120°]. Sn has 4 S at 2.42 Å [SnS₄ tetrahedron, angles 102 to 119°]. S has 2 Cu at 2.28 and 2.45 Å, 1 Sn at 2.42 Å and 4 Tl at 3.22 to 3.50 Å. The shortest Cu–Sn distance is 3.09 Å, Tl–Cu 3.82 Å and Tl–Sn 3.89 Å.", "Elemental S couldn't be calculated in AM05, so there is no formation energy.", "Magnetism: no moments. No lower state came from starting with parallel spins.", "Band gap (AM05): none, or under 0.05 eV, as the valence and conduction bands touch or nearly do. They are at most 0.01 eV apart, and the search goes no further. The density of states at the Fermi level, averaged over about 0.1 eV, is under 0.02 per eV per atom."]}, "run_times": {"this_calculation": ["VASP, AM05 single point, 3 runs (18 atoms, light settings): from 1.8 min (12 k-points, spin-polarised) to 2.0 min (72 k-points, spin-polarised) on 32 vCPUs (AMD EPYC), summing to 5.7 min.", "The learned potential PET-OMat, finite-difference Hessian to precondition DFT's relaxation, 3 runs (18 atoms): 10 to 19 s each on 4 vCPUs, summing to 46 s.", "VASP, AM05 relaxation, 3 runs (18 atoms): from 4.3 min (24 k-points, 5 steps) to 8.3 min (135 k-points, 3 steps) on 32 vCPUs (AMD EPYC), summing to 19 min.", "VASP, AM05 single point with band energies (18 atoms, 135 k-points, bands at 285 k-points): 14 min on 32 vCPUs (AMD EPYC).", "Together these used 21 vCPU-hours."]}}